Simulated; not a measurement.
{"formula": "SrNiAl4", "space_group": "Pmma", "property": "plasma frequency and Fermi velocity", "method": {"name": "r²SCAN", "program": "The DFT code and BoltzTraP2 26.3.1", "known_error": "In our tests on 28 metals, its plasma frequencies missed the measured ones by 13% in the median and were mostly too high, most of all in the magnets Fe and FeSn, at 1.7 and 2.6 times the measured."}, "notes": ["BoltzTraP2 interpolated the bands from 405 irreducible k-points. The sums over the Fermi surface are at 300 K, without spin–orbit coupling. The plasma frequency is Drude's, unscreened. All electrons are taken to have one mean free path λ, which isn't calculated. Correlations that make electrons heavier are left out."], "structure": {"cell": {"a": 7.715, "b": 3.986, "c": 7.435}, "sites": [["Sr", "2e", 0.25, 0, 0.4075], ["Ni", "2e", 0.25, 0, 0.8336], ["Al", "2a", 0, 0, 0], ["Al", "2f", 0.25, 0.5, 0.056], ["Al", "4j", 0.0719, 0.5, 0.7368]], "relaxed_in": "r²SCAN", "starting_structure": "a calculated one from the Alexandria database"}, "values": {"plasma_frequency_eV": 3.29, "rms_fermi_velocity_1e5_m_per_s": 5.29, "resistivity_times_mean_free_path_1e-16_ohm_m2": 27.4, "lowest_plasma_frequency_eV": 2.96, "highest_plasma_frequency_eV": 3.54, "resistivity_times_mean_free_path_along_best_axis_1e-16_ohm_m2": 24.7, "resistivity_times_mean_free_path_along_worst_axis_1e-16_ohm_m2": 31.0}, "ground_state": {"method": "r²SCAN", "program": "dft", "energy_above_hull_meV_per_atom": 15, "magnetic_order": "none"}, "notes_on_the_results": {"notes": ["The plasma frequency is 3.54 eV along c, 3.34 along b and 2.96 along a, with a root mean square of 3.29. On their own k-mesh, these sums have 0.28 states per eV and atom at the Fermi level.", "The resistivity times λ is 24.7 × 10⁻¹⁶ Ω m² along c, 27.3 along b and 31.0 along a, with a harmonic mean of 27.4."]}, "run_times": {"this_property": ["r²SCAN single point with band energies, 2 runs (12 atoms, 192 k-points): 8 s (bands at 72 k-points) and 8 s (bands at 166 k-points) on 16 vCPUs (AMD EPYC).", "r²SCAN single point with band energies, 3 runs (12 atoms, 192 k-points): from 43 s (bands at 320 k-points) to 94 s (bands at 405 k-points) on 4 vCPUs, summing to 3.2 min.", "BoltzTraP2, band interpolation and Boltzmann transport, 3 runs (12 atoms, 6 bands): from 4 s (72 irreducible k-points) to 6 s (405 irreducible k-points) on 4 vCPUs (Intel Xeon), summing to 15 s.", "Together these used 18 vCPU-minutes."]}}